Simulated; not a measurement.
{"formula": "Hg2Ni2SF6", "space_group": "Fd-3m", "property": "effective masses", "method": {"name": "r²SCAN+U without spin–orbit coupling or phonons, as the bare bands' conductivity masses, averaged over each edge's carriers at 300 K", "program": "The DFT code and BoltzTraP2 26.3.1", "known_error": "We have no test on magnets, whose masses depend strongly on the functional and the U."}, "notes": ["The distance to the next band is the least at one k-point, among the states within 0.1 eV of the edge.", "The masses are averaged over magnetic domains.", "Spin–orbit coupling on its heavy atoms can change the masses markedly.", "The moments are held in their order, which a real crystal may have lost at 300 K. Another order, even of nearly the same energy, can halve or double a heavy mass.", "These masses can depend strongly on the U, and with the same U two codes differed by a quarter in one of our tests. Real carriers in such a crystal may hop as small polarons, which are left out.", "The remaining notes are on the crystal's structure and ground state.", "In our tests on five chlorides and bromides, the gap in r²SCAN with a U was up to 1.5 eV too narrow. We have tested no fluoride, whose gap may be several eV too narrow.", "r²SCAN+U can choose the wrong magnetic order, or give one to a crystal that really has none."], "values": {"electron_mass_mₑ": 0.45, "electron_density_of_states_mass_mₑ": 0.44, "effective_density_of_conduction_states_at_300_K_per_cm3": 7.3e+18, "conduction_bottom_at": "Γ", "distance_to_the_next_conduction_band_of_its_spin_eV": 2.29, "hole_mass_mₑ": 2.2, "hole_density_of_states_mass_mₑ": 2.2, "effective_density_of_valence_states_at_300_K_per_cm3": 8.4e+19, "valence_top_at": "Γ", "distance_to_the_next_valence_band_of_its_spin_eV": 0.07}, "structure": {"origin_choice": 2, "cell": {"a": 10.731}, "sites": [["Hg", "16c", 0, 0, 0], ["Ni", "16d", 0.5, 0.5, 0.5], ["S", "8a", 0.125, 0.125, 0.125], ["F", "48f", 0.4309, 0.125, 0.125]], "relaxed_in": "r²SCAN+U (U = 2.4 eV on Ni)", "starting_structure": "a calculated one from the Materials Project"}, "ground_state": {"method": "r²SCAN+U", "program": "dft", "energy_above_hull_meV_per_atom": 0, "magnetic_order": "antiferromagnetic"}, "run_times": {"this_property": ["r²SCAN+U single point with band energies, 5 runs (22 atoms, 5×5×5 k-mesh, spin-polarised): from 20 s (bands at 46 k-points) to 59 s (bands at 320 k-points) on 16 vCPUs (AMD EPYC), summing to 3.7 min.", "BoltzTraP2, band interpolation and Boltzmann transport (22 atoms, 12 bands, 282 irreducible k-points): 9 s on 4 vCPUs (AMD EPYC).", "Together these used 60 vCPU-minutes."]}}